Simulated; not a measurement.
{"film": "amorphous InGaZnO₄", "defect": "one added O", "series": "Added O atoms in amorphous InGaZnO₄, from site to site", "method": "Plane-wave PAW DFT in our DFT code, at the one k-point (¼, ¼, ¼) and at the film's own fixed lattice. r²SCAN found the structures, with the middle of a smooth cutoff at 330 eV in the searches and then at 540 eV. HSE06, DD-PBE0 and HISS are single points at those structures, at 510 eV. DD-PBE0 has 1/ε∞ = 0.276 of exact exchange, by the film's calculated ε∞, and HISS is a double range-separated hybrid. An even number of electrons was relaxed without spin, and then tested for a lower magnetic state in r²SCAN, but in the hybrids only at a peroxide's saddles with a narrow gap. \"HSE06, relaxed\" is no single point, but has each structure converged again in HSE06. At each charge DFT relaxed starting structures about the site. Where a first round of those gave a form of the wanted sort, with an even number of electrons, a learned potential proposed more. The lowest form of that sort was taken, which needn't be the lowest in the cell. Where hops were searched, it then settled, step by step, into any lower minimum that it reaches with its charge kept, either over less than 0.2 eV or, if that minimum is no hop away, by a way no higher than its lowest hop. The film wasn't annealed about it. At −2 the added O is an oxide ion like the rest, and is taken to be the one that is left over when all O are matched to the perfect film's sites by the least movement. At 0 two O are bonded, as a peroxide. The first starts lay within about 3.5 Å of the chosen O, and were followed wherever they relaxed to. The charge −1, which has one hole within 4.2 Å of the added O, was searched from their forms. A single hole counts as trapped if two atoms have at least 0.45 of its spin in r²SCAN, by Hirshfeld's moments. r²SCAN tends to spread a hole, and to distort the film too little about it. It may find none where a hybrid would, and the hybrids' single points may bind one too weakly. That, or a missed form, would make the correlation energy U too low. So a hole was also relaxed in HSE06 directly, with the metals pushed back from one O near the defect, and the spin set there. It began from r²SCAN's lowest minimum, or from the form with no hole, and r²SCAN's starts may include its result. In \"HSE06, relaxed\", levels and comparisons between sites take the lower of the two forms, unless that hole went over 4.2 Å away. Where it's over 0.1 eV the lower, those comparisons leave out the other methods' values that involve this charge, as a film's means always do. They leave out those values in every method where HSE06's hole didn't stay at the defect, and r²SCAN's lies over 0.2 eV above one that spread or went elsewhere. A formation energy has the Fermi level at the same method's conduction edge, counts O from ½O₂ at rest, and has Kumagai and Oba's correction for a charge's images. A level (q/q′) is the Fermi level at which those charges' lowest forms tie. Unless they say otherwise, levels are counted from the same method's conduction edge in the perfect cell, with its atoms at rest, so a positive one is in the band. The valence edge is that cell's highest filled level, and a level under it means that the holes would rather be in the band. Two charges' forms may lie at different places, and what is calculated from both then includes the energy of that move. The edges are from a 2×2×2 mesh through Γ. Electrons that spread over more than a quarter of the atoms are the band's, and give no value. Atoms' charges and spins, lengths and harmonic wavenumbers are r²SCAN's, the last with all but the defect's own atoms held. A free energy adds the ideal gases, those atoms' modes and an O₂'s spin states, less the chosen O's three modes for each O of the film that those atoms include or replace, and no other change in the film's vibrations or edges. To see whether the glass itself had relaxed, each of r²SCAN's forms was undone and relaxed, which can miss a gain. A form one hop away wasn't, and may include one. It's the end of a hop that was recorded, and others may end lower. In, Ga and Zn count as bonded to O, F or N within 2.65, 2.35 and 2.5 Å, and to Cl within 0.35 more. Two anions are bonded within 2.1 Å, or 2.3 with Cl. A metal's count of O leaves out an added O₂. Its bond to O is broken or made if it passes that length by 0.15 Å on both sides. Coordinates are in Å from the middle of the defect's anions, or from the O that has most of a lone hole, as are a form's distances to the chosen site and to other forms. The film's change leaves out any atom that is added or taken out, with its bonds.", "film's_making": "The film is modelled by 8 cubic, periodic and stoichiometric cells of 168 atoms, with no surface and no hydrogen of their own. A learned potential cooled each from a melt, at 10 K/ps from 1,900 to 700 K, at no pressure. r²SCAN relaxed the cells to zero pressure, though a cube keeps a shear stress of about 1 GPa, and aged them: it put a vacancy (neutral, and +2) or a proton at each O, or a hydride beside each metal atom, relaxed, undid that and relaxed again, and kept any form that was over 0.04 eV lower with no O–O or metal–metal bond. A wider search can still find lower ones. A sputtered or ALD film isn't made so, and its structure may differ.", "known_errors": "At 30 sites of ten such defects in three compositions, r²SCAN's search was repeated with up to twice the starts and other random shakes. Of their 55 forms, 51 kept their energy within 0.05 eV. The other four differed by 0.3 to 0.5 eV (20 to 35% of r²SCAN's mean gap), two each way, so a search can miss a lower form. In cells four times as large, relaxed again in r²SCAN at the lower cutoff and with no new search, 55 formation energies moved by 0.13 eV, and 39 levels by 0.12 (root mean squares; both about 9% of that gap). Those of charged added O, of two holes and of two trapped electrons moved by up to 0.5. At the same structures, 16 r²SCAN levels differed in VASP by 0.04 eV, and 47 formation energies by 0.08 (root mean squares; 3 and 6% of that gap). From each method's conduction edge, 27 two-electron levels of added O, and of N, F or Cl in an O's place, lay on average 0.60 eV higher in r²SCAN than in the RPA with G₀W₀'s edge, and 0.42 higher in HSE06 (20 and 14% of G₀W₀'s gap). DD-PBE0's and HISS's differed from the RPA's by 2 and 4% of it (root mean squares).", "lab_check": "No energy or level of this defect in an amorphous film was compared with a measurement, so those and their trends with composition are unchecked. We found no sound measured energy of a peroxide of In, Ga or Zn. In crystals, the enthalpies of making Li₂O₂, SrO₂ and BaO₂ from their metals' oxides and O₂ were compared with measured ones, at 298 K and with r²SCAN's harmonic modes. HSE06's were too high by 0.29 eV for each added O (a root mean square; 49% of their size), which misses our bar of 0.2 eV, DD-PBE0's by 49%, HISS's by 41% and r²SCAN's by 27%. HSE06's changes between metals were off by 17% of the measured changes, within our bar of 50%. HSE06's gap of amorphous InGaZnO₄ is 21% under measured ones, and DD-PBE0's and HISS's are 8 to 9% over.", "cell": {"atoms": "In24 Ga24 Zn24 O96", "side_Å": 12.75, "film's_density_g/cm³": 5.84}, "site": "cell 6, site 73, an O that was chosen at random, apart from its cell's others", "cell's_gap_eV": {"r²SCAN": 1.39, "HSE06": 2.47, "DD-PBE0": 3.43, "HISS": 3.43, "HSE06, relaxed": 2.52}, "calculated_static_permittivity_in_the_correction": 13.1, "charges": [{"charge": "0", "starting_structures": "42", "it_is": "a peroxide ion", "bonds": ["O–O at 1.498 Å"], "its_anions": [{"atom": "O", "its_metals_(and_how_many_O_each_has)": "Ga at 2.05 Å (5 O)", "Bader_charge_e": -0.68}, {"atom": "O", "its_metals_(and_how_many_O_each_has)": "In at 2.15 Å (6 O), In at 2.21 Å (6 O), In at 2.65 Å (6 O)", "Bader_charge_e": -0.75}], "from_the_chosen_site_Å": 3.32, "film's_change": {"furthest_move": "Ga by 0.32 Å"}, "atoms_within_3.5_Å_xyz": "O -0.74 0.09 0.08; O 0.74 -0.09 -0.08; In 0.90 -0.36 -2.20; Ga -2.04 -1.33 0.78; In 1.49 -1.76 1.17; O -0.58 -2.63 0.87; O 0.45 -0.34 2.82; O -1.00 0.59 -2.69; In 2.12 2.13 -0.43; Ga -2.52 0.84 -1.62; Ga 0.59 1.51 2.66; O -3.16 -0.16 -0.24; O 2.11 1.87 1.66; O 0.37 3.28 -0.43; O 1.62 1.66 -2.44; O -0.87 2.49 2.14; O 0.54 -2.48 -2.28; Ga -1.36 3.14 0.39", "its_own_atoms'_wavenumbers_cm⁻¹": [812, 505, 397, 287, 261, 203], "highest_filled_Kohn–Sham_level,_where_it's_over_the_valence_edge_and_lies_at_the_defect,_from_the_conduction_edge_eV": {"HSE06, relaxed": -2.36}, "formation_energy_eV": {"r²SCAN": 0.86, "HSE06": 1.05, "DD-PBE0": 1.06, "HISS": 1.05, "HSE06, relaxed": 1.03}, "to_add_for_a_free_energy_eV": {"against": "0.2 bar of O₂"}}, {"charge": "−1", "starting_structures": "15, of which 5 trapped their charge on other atoms", "its_anions": [{"atom": "O", "its_metals_(and_how_many_O_each_has)": "Zn at 1.98 Å (5 O), In at 2.07 Å (7 O), Zn at 2.14 Å (6 O), In at 2.43 Å (6 O)", "Bader_charge_e": -1.05, "spin": 0.43}], "atoms_with_at_least_0.1_of_the_hole's_spin": [{"atom": "O", "its_metals_(and_how_many_O_each_has)": "Zn at 1.98 Å (5 O), In at 2.07 Å (7 O), Zn at 2.14 Å (6 O), In at 2.43 Å (6 O)", "Bader_charge_e": -1.05, "spin": 0.43, "is_the_defect's_own_atom": true}, {"atom": "O", "its_metals_(and_how_many_O_each_has)": "In at 2.16 Å (6 O), In at 2.17 Å (6 O), In at 2.20 Å (7 O)", "Bader_charge_e": -1.06, "spin": 0.42, "from_the_first_Å": 2.34, "is_the_defect's_own_atom": false}], "from_the_chosen_site_Å": 3.62, "film's_change": {"furthest_move": "O by 0.89 Å", "move_over_0.5_Å": "3 O", "bonds_broken": "1 In–O and 1 Zn–O", "bonds_made": "1 In–O and 1 Ga–O"}, "atoms_within_3.5_Å_xyz": "O 0.00 0.00 0.00; Zn -1.43 0.90 -1.03; In 1.22 -1.39 0.94; Zn -1.44 0.28 1.56; O 2.17 0.57 0.67; In 1.79 0.75 -1.46; O 0.19 2.26 -1.39; O -2.72 -0.35 -0.12; O -1.62 2.12 0.67; O -0.67 -1.55 2.20; O 1.82 -1.50 -1.56; Zn 0.03 3.06 0.44; O -0.11 0.87 3.25; O -1.30 -2.63 -1.66", "formation_energy_eV": {"r²SCAN": 0.31, "HSE06": 0.61, "DD-PBE0": 0.21, "HISS": 0.24, "HSE06, relaxed": 0.57}, "of_which_the_images'_correction_in_r²SCAN_eV": 0.1, "the_hole_as_it_relaxed_in_HSE06_directly,_with_that_method's_lengths_and_spins": {"its_anions": [{"atom": "O", "its_metals_(and_how_many_O_each_has)": "Zn at 1.99 Å (5 O), In at 2.07 Å (7 O), Zn at 2.17 Å (6 O), In at 2.49 Å (6 O)", "spin": 0.56}], "atoms_with_at_least_0.1_of_the_hole's_spin": [{"atom": "O", "its_metals_(and_how_many_O_each_has)": "Zn at 1.99 Å (5 O), In at 2.07 Å (7 O), Zn at 2.17 Å (6 O), In at 2.49 Å (6 O)", "spin": 0.56, "is_the_defect's_own_atom": true}, {"atom": "O", "its_metals_(and_how_many_O_each_has)": "In at 2.14 Å (6 O), In at 2.15 Å (6 O), In at 2.15 Å (7 O)", "spin": 0.37, "from_the_first_Å": 2.29, "is_the_defect's_own_atom": false}], "from_the_chosen_site_Å": 3.67, "from_the_other_charges'_forms_Å": {"0": 5.5, "−2": 1.2}, "film's_change": {"furthest_move": "O by 0.83 Å", "move_over_0.5_Å": "2 O", "bonds_broken": "1 In–O and 1 Zn–O", "bonds_made": "1 In–O and 1 Ga–O"}, "formation_energy_eV": {"HSE06, relaxed": 0.57}}}, {"charge": "−2", "starting_structures": "39", "it_is": "an oxide ion", "its_anions": [{"atom": "O", "its_metals_(and_how_many_O_each_has)": "Zn at 1.91 Å (5 O), Zn at 1.95 Å (4 O), In at 2.12 Å (6 O)", "Bader_charge_e": -1.27}], "from_the_chosen_site_Å": 4.05, "film's_change": {"furthest_move": "Zn by 1.39 Å", "move_over_0.5_Å": "1 Zn and 6 O", "bonds_broken": "2 In–O and 5 Zn–O", "bonds_made": "2 Zn–O"}, "atoms_within_3.5_Å_xyz": "O 0.00 0.00 0.00; Zn -0.33 1.45 -1.20; Zn -0.40 1.16 1.51; In 1.90 -0.74 0.55; O 0.72 -1.25 2.31; In -2.07 -1.49 -0.96; O -2.55 0.61 -0.94; O -0.58 2.80 0.36; O -0.35 -2.25 -1.83; O 2.90 1.11 0.58; O 1.44 2.48 -1.51; O -1.54 -2.75 0.81; O 1.41 -2.92 0.47; O 2.71 -1.05 -1.53; O -2.32 1.01 2.16; Ga 0.04 -2.85 1.74", "its_own_atoms'_wavenumbers_cm⁻¹": [579, 442, 328], "formation_energy_eV": {"r²SCAN": -0.38, "HSE06": -0.51, "DD-PBE0": -1.37, "HISS": -1.59, "HSE06, relaxed": -0.57}, "of_which_the_images'_correction_in_r²SCAN_eV": 0.47, "to_add_for_a_free_energy_eV": {"against": "0.2 bar of O₂"}}], "between_the_charges'_forms_in_r²SCAN_Å": {"0 and −1": 5.6, "0 and −2": 5.4, "−1 and −2": 1.2}, "levels_from_the_conduction_edge_eV": {"(0/−2)": {"r²SCAN": -0.62, "HSE06": -0.78, "DD-PBE0": -1.21, "HISS": -1.32, "HSE06, relaxed": -0.8}, "(0/−1)": {"r²SCAN": -0.55, "HSE06": -0.44, "DD-PBE0": -0.85, "HISS": -0.81, "HSE06, relaxed": -0.46}, "(−1/−2)": {"r²SCAN": -0.68, "HSE06": -1.13, "DD-PBE0": -1.57, "HISS": -1.83, "HSE06, relaxed": -1.14}}, "those_levels_over_the_valence_edge_eV": {"(0/−2)": {"r²SCAN": 0.77, "HSE06": 1.69, "DD-PBE0": 2.21, "HISS": 2.11, "HSE06, relaxed": 1.72}, "(0/−1)": {"r²SCAN": 0.84, "HSE06": 2.03, "DD-PBE0": 2.58, "HISS": 2.62, "HSE06, relaxed": 2.06}, "(−1/−2)": {"r²SCAN": 0.7, "HSE06": 1.35, "DD-PBE0": 1.85, "HISS": 1.6, "HSE06, relaxed": 1.38}}, "correlation_energy_U,_the_second_electron's_level_less_the_first's_eV": {"r²SCAN": -0.13, "HSE06": -0.68, "DD-PBE0": -0.72, "HISS": -1.01, "HSE06, relaxed": -0.68}, "stablest_of_these_charges_at_the_conduction_edge,_before_any_hop": {"r²SCAN": "−2", "HSE06": "−2", "DD-PBE0": "−2", "HISS": "−2", "HSE06, relaxed": "−2"}, "those_methods_agree_on_it": true, "notes": ["At charge −2, this is the form into which it settled while its hops were searched, 0.07 eV under the first search's lowest in r²SCAN.", "At charge −2, the film doesn't go back once the defect is undone, but in r²SCAN stays 0.55 eV over where it began."], "note_on_the_runs": "A run of rough relaxations has up to four, with the time of all and the steps of the longest.", "run_times": ["rough r²SCAN relaxations of a search, in our DFT code, 45 runs (168 to 169 atoms): 53 to 1,977 s each on 4 vCPUs (AMD EPYC, Intel Xeon).", "relaxations with a learned potential, and not DFT, 2 runs (169 atoms): 7 to 8 s each on one shared H100.", "r²SCAN relaxation and single point, in our DFT code, 6 runs (168 to 169 atoms): 220 to 1,079 s each on 8 vCPUs (AMD EPYC, Intel Xeon).", "single points in HSE06, DD-PBE0, HISS, with the search for lower states, in our DFT code, 5 runs (169 atoms): 50 to 118 s each on one H100.", "HSE06 relaxation and single point, in our DFT code, 7 runs (169 atoms): 21 to 90 s each on one H100.", "r²SCAN force constants by finite differences, in our DFT code, 4 runs (168 to 169 atoms): 236 to 862 s each on 8 vCPUs (AMD EPYC, Intel Xeon).", "the molecule O₂ in each method, in our DFT code (2 atoms): 231 s on 8 vCPUs (AMD EPYC).", "r²SCAN relaxation and single point, in our DFT code (168 atoms): 17 s on one H100.", "single points in HSE06, DD-PBE0, HISS, with the search for lower states, in our DFT code (168 atoms): 39 s on one H200.", "HSE06 relaxation and single point, in our DFT code (168 atoms): 20 s on one H200.", "single points in r²SCAN, HSE06, DD-PBE0, HISS, with the search for lower states, in our DFT code (168 atoms): 146 s on one H100.", "single points in HSE06, with the search for lower states, in our DFT code (168 atoms): 40 s on one H100."]}